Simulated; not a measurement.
{"property": "how strain changes a hop's barrier", "host": "monoclinic ZrO2", "formula": "ZrO2", "defect": "an interstitial Ta", "symbol": "Ta_i", "method": "Plane-wave PAW DFT, in a supercell of 144 sites with one k-point away from Γ, Gaussian smearing of 0.01 eV and no symmetry, at 0 K and without vibrations, dispersion or spin–orbit coupling. The starts are the lowest form and the highest saddle of the lowest path for long-range travel that a search with elastic bands had found in r²SCAN, without strain and with an older build. r²SCAN relaxed the atoms to 0.005 eV/Å without strain, and to 0.01 at each strain of the series. The saddle, to twice those forces, came from a minimum-mode search that tested its curvature and order once but not its ends, and was mostly followed by relaxations across that mode and our own Newton steps along it. HSE06 and PBEsol each moved the atoms again, without strain. Each method has its own lattice and elastic constants, and its cutoff's middle is 570 eV in r²SCAN, 510 eV in HSE06 and 510 eV in PBEsol. Each relaxed cell was searched for lower electronic states, with an open shell's net spin held. A strained one starts from the unstrained structure and magnetic order, so another form may come lower under strain. Dipoles come from the stress less the perfect supercell's, averaged over the defect's own symmetry. Charged formation energies have Kumagai and Oba's correction, with r²SCAN's static permittivity and its slope in the strain. Their dipoles take the band edge's own slope, in place of the program's estimated offset. A barrier is a plain difference of energies.", "known_error": "This kind missed its check against measurements. The main methods missed five measured migration volumes, all small, by 93% of their mean size on average. Only one was in a host with a gap, germanium, where r²SCAN has the right sign but over twice the size. No saddle's anisotropy was checked. A migration volume can depend on the supercell's size, mostly in oxides and Ge. In r²SCAN a larger supercell changed 13 of 77 migration volumes by over 10% and 0.5 Å³, with a median of 19% among those. Ten of them were among the 32 in oxides, and two among the five in Ge.", "definitions": "Strain and stress are positive in tension. The conventional cell's a lies along x and its b in the plane of x and y, and tensors are listed as xx, yy, zz, yz, xz and xy. The elastic dipole is minus the formation energy's slope in the strain, with the atoms' chemical potentials fixed. The relaxation volume is that energy's slope in the pressure, where 1 Å³ is 6.24 meV/GPa. It's the crystal's change of volume at a fixed number of sites. An atom's listed neighbours are only its nearest, and may leave out bonds that are over about a tenth longer. A charged defect's values depend on where its electrons go, and have the Fermi level tied to the valence band's top unless they name the conduction band. Where a strain splits either edge, dipoles and slopes take its mean. The barrier is the saddle's energy over the lowest form's, which needn't lie beside it, and leaves out the defect's formation. The migration dipole is the saddle's less the mean over the lowest form's orientations, and a positive migration volume means that pressure raises the barrier. Under biaxial strain the crystal is a film on the named plane with a free face, and under uniaxial stress a bar along the named direction with free sides, both by linear elasticity.", "notes": ["Another saddle on the path lay within 0.15 eV of this one, and could become the highest under strain.", "This charge needn't be the stable one at a given Fermi level.", "The series changes the barrier by more than the margin at which the search met another form. No such rival was strained, so at the larger strains this needn't be the barrier to travel.", "Without strain, one such path runs only along one line, or any equivalent one, and the search found none as low that spreads further.", "All the methods share a supercell and k-point that needn't have the host's symmetry. Where an unpaired electron has nearly equal orbitals to choose from, that can pick one or turn the dipole.", "At a biaxial strain of -2% in r²SCAN, the saddle may have changed its form, as an atom moved 0.43 Å and its energy is 45 meV lower than the stresses account for.", "At some strains the program doubted the state or energy of the saddle (changed_orbitals)."], "host_crystal": {"space_group": "P2_1/c", "a_b_c_Å": {"r²SCAN": [5.153, 5.225, 5.33], "HSE06": [5.15, 5.197, 5.323], "PBEsol": [5.128, 5.211, 5.296]}, "β_in_r²SCAN_degrees": 99.4, "volume_per_atom_Å3": {"r²SCAN": 11.8, "HSE06": 11.71, "PBEsol": 11.63}, "bulk_modulus_GPa": {"r²SCAN": 176, "HSE06": 203, "PBEsol": 170}, "elastic_constants_in_r²SCAN_GPa": {"C11": 320, "C12": 175, "C13": 88, "C15": 48, "C22": 399, "C23": 166, "C25": -6, "C33": 248, "C35": 9, "C44": 86, "C46": -10, "C55": 89, "C66": 130}, "band_gap_eV": {"r²SCAN": 4.15, "HSE06": 5.3, "PBEsol": 3.59}, "gap_under_pressure_meV_per_GPa": {"r²SCAN": 0.8, "HSE06": -3.6, "PBEsol": 6.0}}, "lowest_form": {"charge": 2, "net_spin_μB": 1, "structure_in_r²SCAN": {"point_group_within_0.04_Å": "1", "in_words": "One Ta lies between the sites, with 7 O at 2.07 to 2.38 Å, 1 Zr at 2.55 Å and 3 Zr at 2.79 to 2.97 Å. The host's other largest moves are O by 0.50 Å and Zr by 0.37 Å. The largest moments, in μB, are 0.44 on Ta and 0.22 on Zr.", "nearest_atoms_Å": ["Ta 0.00 0.00 0.00", "O 0.72 1.23 -1.49", "O 1.18 -1.65 -0.51", "O 0.26 1.79 1.08", "O -1.62 -1.21 0.59", "O 0.64 -0.64 1.98", "O -0.99 -0.92 -1.80", "O -1.97 1.31 0.26", "Zr -1.22 0.41 2.21", "Zr 2.50 0.00 -1.25", "Zr -0.60 2.73 -0.77", "Zr -0.61 -2.81 -0.72"]}, "Bader_charges_and_volumes_in_r²SCAN": "Ta +1.98 e and 11.0 Å³; the perfect host's O -1.34 e and 12.7 Å³; the perfect host's Zr +2.69 e and 10.0 Å³", "elastic_dipole_eV": {"r²SCAN": [12.0, 23.7, 20.8, -0.3, -2.9, 1.6], "HSE06": [12.8, 23.4, 23.6, 0.4, -3.0, 1.7], "PBEsol": [10.5, 22.2, 18.4, -0.1, -3.5, 1.7]}, "relaxation_volume_Å3": {"r²SCAN": 16.4, "HSE06": 15.6, "PBEsol": 15.3}, "relaxation_volume_with_the_Fermi_level_at_the_conduction_band_Å3": {"r²SCAN": 16.6, "HSE06": 14.5, "PBEsol": 17.2}}, "saddle": {"charge": 2, "net_spin_μB": 1, "structure_in_r²SCAN": {"point_group_within_0.04_Å": "1", "in_words": "One Ta lies between the sites, with 6 O at 1.97 to 2.35 Å and 2 Zr at 2.69 to 2.74 Å. One O has 1 Ta at 1.97 Å and 2 Zr at 2.08 to 2.11 Å, and lies 0.63 Å from a site of O, which in the perfect crystal has 3 neighbours at a mean 2.09 Å. One Zr lies between the sites, with 6 O at 1.98 to 2.28 Å. A site of Zr, which in the perfect crystal has 7 neighbours at a mean 2.16 Å, is empty, with 1 O at 1.91 Å, 4 O at 2.08 to 2.29 Å and 2 O at 2.53 to 2.58 Å from its middle. The host's other largest moves are O by 0.45 Å, O by 0.36 Å and O by 0.31 Å. The largest moments, in μB, are 0.55 on Ta.", "nearest_atoms_Å": ["Zr 0.27 0.34 -1.85", "O 0.69 -1.01 1.27", "Ta -0.51 0.54 1.33", "O 1.03 1.20 -0.21", "O 0.76 -1.53 -1.45", "O -1.19 1.70 -2.23", "O -1.71 1.96 0.47", "O -1.87 -0.93 0.35", "Zr -0.88 -2.22 1.92", "Zr 2.18 0.46 1.50", "O 0.74 2.02 2.19", "O 1.51 1.82 -2.80", "O -1.48 -0.88 -2.49", "O 1.06 -0.43 -3.84", "O -1.84 1.56 2.97", "Zr -3.24 0.58 1.39"]}, "Bader_charges_and_volumes_in_r²SCAN": "Ta +1.88 e and 12.3 Å³; O -1.26 e and 11.7 Å³; Zr +2.56 e and 10.4 Å³", "elastic_dipole_eV": {"r²SCAN": [18.6, 31.1, 20.6, 0.7, 7.6, -7.3], "HSE06": [18.9, 29.9, 22.1, 0.6, 7.6, -7.3], "PBEsol": [17.9, 30.9, 18.2, 0.6, 8.3, -7.1]}, "relaxation_volume_Å3": {"r²SCAN": 16.2, "HSE06": 16.1, "PBEsol": 14.8}, "relaxation_volume_with_the_Fermi_level_at_the_conduction_band_Å3": {"r²SCAN": 16.5, "HSE06": 15.0, "PBEsol": 16.8}}, "hop": {"largest_moves_between_its_ends": "Ta by (0.2, 0.1, 2.2) Å and Zr by (-0.8, -0.3, 1.4) Å", "barrier_eV": {"r²SCAN": 2.67, "HSE06": 2.73, "PBEsol": 2.54}, "migration_dipole_eV": {"r²SCAN": [6.6, 7.4, -0.2, 0.7, 10.4, -7.3], "HSE06": [6.1, 6.5, -1.4, 0.6, 10.6, -7.3], "PBEsol": [7.4, 8.7, -0.2, 0.6, 11.8, -7.1]}, "migration_volume_Å3": {"r²SCAN": -0.1, "HSE06": 0.5, "PBEsol": -0.5}, "slopes_of_the_barrier": {"meV_per_%_of_biaxial_strain": {"(0 0 1)": {"r²SCAN": -104, "HSE06": -96, "PBEsol": -124}}, "meV_per_%_of_strain_under_uniaxial_stress": {"[1 0 0]": {"r²SCAN": 24, "HSE06": 17, "PBEsol": 28}}}, "classical_rates_with_an_assumed_prefactor_of_1e13_per_s": {"at_400_°C": {"log10_of_hops_per_s": {"r²SCAN": -7.0, "HSE06": -7.4, "PBEsol": -6.0}, "factor_at_1_GPa_of_pressure": {"r²SCAN": 1.0, "HSE06": 0.95, "PBEsol": 1.1}, "range_of_the_methods_in_decades": 1.4}}}, "agreement_of_the_methods": "Each of the defect's volumes and slopes has 3 methods. Of the 6 that aren't close to zero, they agree on every sign, and their range is a median 13% of the largest size.", "series_in_r²SCAN": {"hydrostatic_pressure": {"volume_change_%": [-1.5, 0.0, 1.5], "pressure_GPa": [2.44, 0.0, -2.84], "lowest_form": {"mean_distance_from_Ta_to_its_6_nearest_O_Å": [2.131, 2.134, 2.137]}, "saddle": {"mean_distance_from_Ta_to_its_3_nearest_O_Å": [2.038, 2.043, 2.045]}, "barrier_eV": [2.681, 2.673, 2.687]}, "biaxial_strain_on_(0 0 1)": {"strain_%": [-2.0, -1.0, 0.0, 1.0, 2.0], "stress_GPa": [-7.99, -4.03, 0.0, 3.92, 7.67], "volume_change_per_unit_strain": 0.99, "lowest_form": {"mean_distance_from_Ta_to_its_6_nearest_O_Å": [2.126, 2.13, 2.134, 2.137, 2.14]}, "saddle": {"mean_distance_from_Ta_to_its_3_nearest_O_Å": [2.026, 2.038, 2.043, 2.05, 2.057]}, "barrier_eV": [2.705, 2.756, 2.673, 2.56, 2.442]}, "uniaxial_stress_along_[1 0 0]": {"strain_%": [-1.0, 0.0, 1.0], "stress_GPa": [-2.08, 0.0, 2.22], "volume_change_per_unit_strain": 0.52, "lowest_form": {"mean_distance_from_Ta_to_its_6_nearest_O_Å": [2.134, 2.134, 2.134]}, "saddle": {"mean_distance_from_Ta_to_its_3_nearest_O_Å": [2.039, 2.043, 2.043]}, "barrier_eV": [2.648, 2.673, 2.696]}}, "run_times": ["r²SCAN relaxation and search for lower states of the perfect supercell, in the DFT code (144 atoms): 147 s on 8 vCPUs (AMD EPYC).", "r²SCAN relaxation and search for lower states, in the DFT code (145 atoms): 263 s on 8 vCPUs (Intel Xeon).", "r²SCAN relaxations and searches for lower states under strain of the perfect supercell, in the DFT code, 3 runs (144 atoms): 333 to 593 s each on 8 vCPUs (AMD EPYC).", "r²SCAN relaxations and searches for lower states under strain, in the DFT code (145 atoms): 3,089 s on 8 vCPUs (Intel Xeon).", "r²SCAN saddle search and search for lower states, in the DFT code (145 atoms): 4,071 s on 8 vCPUs (Intel Xeon).", "r²SCAN saddle searches and searches for lower states under strain, in the DFT code (145 atoms): 8,418 s on 8 vCPUs (Intel Xeon).", "HSE06 relaxation and search for lower states of the perfect supercell, in the DFT code (144 atoms): 37 s on one H200.", "HSE06 relaxation and search for lower states, in the DFT code (145 atoms): 36 s on one H100.", "HSE06 saddle search and search for lower states, in the DFT code (145 atoms): 50 s on one H100.", "PBEsol relaxation and search for lower states of the perfect supercell, in the DFT code (144 atoms): 89 s on 8 vCPUs (AMD EPYC).", "PBEsol relaxation and search for lower states, in the DFT code (145 atoms): 271 s on 8 vCPUs (AMD EPYC 9755).", "PBEsol saddle search and search for lower states, in the DFT code (145 atoms): 272 s on 8 vCPUs (Intel Xeon)."]}